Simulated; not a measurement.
{"about": "The threshold displacement energy is the least kinetic energy that one atom of a crystal has to be given for a defect to be left behind. It decides which ions and electrons damage the crystal in plasma etching, ion implantation and electron microscopy, and it depends strongly on the direction of the kick.", "case": "Al, bonded to 6 O, in Al2O3 (corundum structure), kicked in one direction (about 3° off the line of one of its bonds, away from that neighbour, 14° from pointing at a bonded neighbour)", "series": ["Displacing Al, bonded to 6 O, in Al2O3 (corundum structure), as the kick's direction (indexed in hexagonal axes) changes", "Displacing an atom A, bonded to 6 X, in crystals A2X3 of the corundum structure, with the kick's direction fixed (about 3° off the line of one of its bonds, away from that neighbour, 14° from pointing at a bonded neighbour), as the crystal changes"], "method": "Born–Oppenheimer molecular dynamics in r²SCAN, in VASP (plane waves to 400 eV, the PAW files Al_GW, O_GW_new, the Γ point alone, no spin, and Gaussian smearing of 0.1 eV), in a cell of 190 atoms at the lattice constants of r²SCAN. One atom of the relaxed crystal is given the kick, and our own velocity Verlet integrator moves the atoms on VASP's forces. Friction on the half of the atoms that lie farthest from the kick stands in for the rest of the crystal. A trajectory ends once every atom is back on a site of its own element, though not necessarily its first one, or once the damage has stopped changing. What is left is then relaxed, and counts as damage if an atom is still out of place and the cell lies over 0.5 eV above the perfect one. The kick is raised in strides of 20%, or more while no atom gets far, and the first stride that leaves damage is halved. Where an atom first went over 1.8 bonds and came back, at under two thirds of the threshold, the kicks 9.5% on either side are tried too.", "limits": "The nuclei are classical and start at rest, with no thermal or zero-point motion, which would blur the threshold. The electrons stay in their lowest state without spin, so excited states and doping play no part. The cell as a whole is neutral, though a vacancy and an interstitial in it can take opposite charges. Damage counts as lasting if it's still there at the end, however small the barrier to its healing, so much of it may not survive at room temperature. A stronger kick doesn't always leave more damage, and a narrow window of damage can be missed between the kicks that were tried, or below them.", "tests_of_the_method": "The cell's size, the friction and the rules for ending a trajectory were tested without DFT, on 180 thresholds in eight classical models of Si, diamond, SiC, GaN, CdTe, quartz and MgO, against longer runs in cells of about 4,000 atoms with no friction, and with the damage relaxed in both. Of the thresholds for any damage, 60% were the same and 86% within 20%, but 8% differed by over a factor of 1.5, and those for a vacancy and an interstitial did about as well. In the same models a search in steps of 9.5% found a lower window of damage in a tenth of the cases, a median 30% lower. The PAW files' errors at short range are from two free atoms' energy in r²SCAN, in VASP at 400 eV, less that with all electrons, in PySCF. Of 24 relaxed vacancy–interstitial pairs that were drawn at random (in Al2O3, AlN, GaAs, Ge, MgO, Si3N4, SiC, SiGe, SiO2), and run for 0.5 ps at about 250 K, 24 lasted. ", "lab_check": "In oxides this method missed its check against measurements. It sets r²SCAN's least threshold for a vacancy and an interstitial, over 10 to 16 directions, against one study's least threshold for each atom, as measured by irradiation with electrons: Al in Al2O3, 16.4 against 18 eV (−9%, Radiation Effects 74, 181 (1983)); O in Al2O3, 21.6 against 76 eV (−72%, Radiation Effects 74, 181 (1983)); O in MgO, 19.7 against 49 eV (−60%, J. Chem. Phys. 90, 807 (1989)). Other measurements for O in Al2O3 run from 40 to 90 eV. The median error is 60%, against a pass mark of 25%. Of the 3 pairs whose measured values differ by a factor of 1.5 or more, 3 are in the right order, against a mark of 80%, and the error in their log ratios is 81% of those ratios' size, against a mark of 50%. That is 3 of the 6 atoms that were planned, and the rest were left out for their cost and their little use in chips. Our damage may be among any element and has to last only a picosecond or less, whereas a measurement is put down to one element, and sees only defects that last far longer. The cause of the miss isn't known. These lowest pairs were each run for 0.5 ps at about 280 K and at 890 K. That of O in Al2O3 healed in one of its two runs, but the next lowest, at 23.7 eV, lasted, as did the other two.", "crystal_in_r²SCAN": {"name": "Al2O3 (corundum structure)", "axes_in_which_directions_are_indexed_Å": {"a": [4.753, 0.0, 0.0], "b": [-2.376, 4.116, 0.0], "c": [0.0, 0.0, 12.973]}, "volume_per_atom_Å³": 8.46, "masses_Da": {"Al": 26.98, "O": 16.0}, "shortest_distance_between_the_supercell's_images_Å": 12.7, "the_struck_atom's_bonds_Å": {"O": [1.85, 1.85, 1.85, 1.97, 1.97, 1.97]}, "the_struck_atom's_Bader_charge": 2.52, "mean_Bader_charges": {"Al": 2.52, "O": -1.68}}, "direction": {"name": "about 3° off the line of one of its bonds, away from that neighbour, 14° from pointing at a bonded neighbour", "unit_vector": [-0.356, 0.795, 0.49], "atoms_near_its_line": [{"element": "O", "ahead_Å": 0.26, "aside_Å": 1.83}, {"element": "O", "ahead_Å": 0.35, "aside_Å": 1.82}, {"element": "O", "ahead_Å": 1.91, "aside_Å": 0.47}, {"element": "Al", "ahead_Å": 2.17, "aside_Å": 1.74}, {"element": "Al", "ahead_Å": 3.24, "aside_Å": 1.3}, {"element": "O", "ahead_Å": 4.02, "aside_Å": 1.83}, {"element": "O", "ahead_Å": 4.25, "aside_Å": 1.22}, {"element": "O", "ahead_Å": 4.41, "aside_Å": 1.53}]}, "threshold_displacement_energy_in_r²SCAN": {"for_any_lasting_damage": {"eV": 28.4, "between_eV": [27.1, 29.7]}, "for_a_vacancy_and_an_interstitial": {"eV": 28.4, "between_eV": [27.1, 29.7]}, "about": "Each is the middle of the two kicks that it lies between. The second needs an empty site: one that is left over when as many sites as possible are each given an atom of their own, within 0.8 of their shortest bond, or 0.65 for an atom of another element that has a nearer site. The second is usually sought up to three times the first, or 153 eV. The first also counts switched bonds and swapped atoms, if they cost over 0.5 eV. Either counts damage among any of the crystal's elements, and not only the struck one."}, "kicks_tried_in_r²SCAN": [{"kick_eV": 11.9, "outcome": "no damage: the crystal healed", "farthest_move_of_the_struck_atom_Å": 0.95, "most_kinetic_energy_of_another_atom_eV": 4.6, "fs": 87, "steps": 36, "drift_in_energy_as_percent_of_the_kick": 1.3}, {"kick_eV": 17.2, "outcome": "no damage: the crystal healed", "farthest_move_of_the_struck_atom_Å": 1.23, "most_kinetic_energy_of_another_atom_eV": 7.4, "fs": 86, "steps": 40, "drift_in_energy_as_percent_of_the_kick": 0.6}, {"kick_eV": 20.6, "outcome": "no damage: the crystal healed", "farthest_move_of_the_struck_atom_Å": 1.43, "most_kinetic_energy_of_another_atom_eV": 9.4, "fs": 107, "steps": 56, "drift_in_energy_as_percent_of_the_kick": 0.5}, {"kick_eV": 24.8, "outcome": "no damage: the crystal healed", "farthest_move_of_the_struck_atom_Å": 1.64, "most_kinetic_energy_of_another_atom_eV": 11.6, "fs": 122, "steps": 59, "drift_in_energy_as_percent_of_the_kick": 0.4}, {"kick_eV": 27.1, "outcome": "no damage: the crystal healed", "farthest_move_of_the_struck_atom_Å": 1.74, "most_kinetic_energy_of_another_atom_eV": 13.1, "fs": 125, "steps": 70, "drift_in_energy_as_percent_of_the_kick": 0.5}, {"kick_eV": 29.7, "outcome": "damage (empty sites: 1 O; atoms between sites or sharing one: 2 O)", "farthest_move_of_the_struck_atom_Å": 1.87, "most_kinetic_energy_of_another_atom_eV": 14.5, "stored_energy_eV": 11.45, "fs": 319, "steps": 111, "drift_in_energy_as_percent_of_the_kick": 0.6}], "course_of_the_weakest_damaging_kick_in_r²SCAN": {"kick_eV": 29.7, "columns": ["fs", "the struck atom's distance from its site, Å", "its kinetic energy, eV", "the cell's potential energy, eV"], "rows": [[3.92, 0.56, 25.29, 4.25], [4.76, 0.67, 22.4, 6.84], [7.77, 0.98, 8.82, 13.21], [10.79, 1.15, 4.42, 9.31], [16.36, 1.36, 3.16, 14.55], [25.21, 1.62, 1.37, 18.93], [37.24, 1.85, 0.14, 22.11], [55.49, 1.8, 0.24, 23.82], [81.74, 1.53, 0.34, 22.76], [120.12, 0.5, 2.38, 18.05], [181.27, 0.25, 0.28, 18.1], [270.56, 0.06, 0.03, 16.57]], "highest_potential_energy": {"eV": 23.86, "as_percent_of_the_kick": 80, "fs": 59.2, "the_struck_atom's_distance_from_its_site_Å": 1.76}, "most_kinetic_energy_of_another_atom": {"element": "O", "eV": 14.47, "fs": 10.8}, "closest_approaches_Å": {"Al–Al": 2.1, "Al–O": 1.23, "O–O": 1.31}, "error_of_the_PAW_files_for_two_free_atoms_that_close_as_percent_of_the_kick": {"Al–O": 0.0, "O–O": 0.1}}, "what_it_leaves_in_r²SCAN": {"kick_eV": 29.7, "the_struck_atom_ends": "on its own site, 0.0 Å from its start", "empty_sites": [{"element": "O", "from_the_struck_atom's_site_Å": 1.97}], "atoms_out_of_place": 2, "those_atoms": [{"atom": "another O (number 95)", "moved_Å": 2.36, "nearest_site": "O", "from_that_site_Å": 0.74, "from_the_nearest_empty_site_or_its_periodic_image_Å": 4.99, "shares_that_site_with_number": 168, "neighbours_Å": [["O", 1.45], ["Al", 1.85], ["Al", 1.92], ["Al", 2.23]]}, {"atom": "another O (number 168)", "moved_Å": 0.73, "nearest_site": "O", "from_that_site_Å": 0.73, "from_the_nearest_empty_site_or_its_periodic_image_Å": 5.47, "shares_that_site_with_number": 95, "neighbours_Å": [["O", 1.45], ["Al", 1.85], ["Al", 1.91], ["Al", 2.25]]}], "atoms_that_took_a_like_atom's_site": 1, "stored_energy_eV": 11.45, "stored_as_percent_of_the_kick": 39}, "energies_by_method": {"about": "Single points in VASP, without spin, on the r²SCAN structures from the kick of 29.7 eV, each less the perfect cell's energy in the same method. They show how far the methods agree on the energies behind the threshold, and aren't thresholds themselves.", "potential_energy_of_its_highest_frame": {"r²SCAN": {"eV": 23.86}, "PBEsol": {"eV": 22.52, "percent_over_r²SCAN": -5.6}, "RPBE": {"eV": 23.2, "percent_over_r²SCAN": -2.7}, "HSE06": {"eV": 24.02, "percent_over_r²SCAN": 0.7}, "with_other_settings": {"r²SCAN on four k-points": {"eV": 23.87, "percent_over_r²SCAN": 0.1}}, "the_methods_agree_on_its_sign": true}, "energy_stored_in_the_relaxed_damage": {"r²SCAN": {"eV": 11.45}, "PBEsol": {"eV": 10.6, "percent_over_r²SCAN": -7.4}, "RPBE": {"eV": 10.89, "percent_over_r²SCAN": -4.9}, "HSE06": {"eV": 11.23, "percent_over_r²SCAN": -1.9}, "with_other_settings": {"r²SCAN on four k-points": {"eV": 11.47, "percent_over_r²SCAN": 0.2}}, "the_methods_agree_on_its_sign": true}, "spin": "In r²SCAN, a start from parallel moments on the atoms around the damage finds no lower state with spin."}, "projectiles_from_r²SCAN's_threshold_for_any_damage": {"about": "The least energy with which each could hand a free atom of this element 28.4 eV, in one head-on collision. These aren't a real ion's thresholds: it loses energy on its way in and pushes on several atoms at once, but in a compound can hand on more by way of another element's atom.", "ions_eV": {"H": 205.0, "He": 63.1, "B": 34.8, "F": 29.3, "Ar": 29.5, "As": 36.5, "Xe": 50.2}, "electron_keV": 275.0}, "structures": {"about": "Lengths are in Å, positions are Cartesian, and atoms are counted from 0.", "primitive_cell": {"symbols": ["Al", "Al", "Al", "Al", "O", "O", "O", "O", "O", "O"], "cell": [[2.3763, 1.3719, 4.3244], [-2.3763, 1.3719, 4.3244], [0.0, -2.7439, 4.3244]], "positions": [[0.0, 0.0, 8.4078], [0.0, 0.0, 4.5653], [0.0, 0.0, 11.0518], [0.0, 0.0, 1.9213], [-0.9205, -1.3719, 5.4054], [0.9205, 1.3719, 7.5676], [1.6484, -0.1112, 5.4054], [-1.6484, 0.1112, 7.5676], [-0.7279, 1.4831, 5.4054], [0.7279, -1.4831, 7.5676]]}, "struck_atom_of_the_primitive_cell": 0, "supercell_in_primitive_vectors": [[2, -3, 0], [-3, 0, 2], [0, 2, -3]], "struck_atom_of_the_supercell": {"number": 0, "starts_at": [-4.752, -2.744, -0.24]}, "supercell_after_the_kick_of_29.7_eV": {"symbols": ["Al", "Al", "Al", "Al", "O", "O", "O", "O", "O", "O", "Al", "Al", "Al", "Al", "O", "O", "O", "O", "O", "O", "Al", "Al", "Al", "Al", "O", "O", "O", "O", "O", "O", "Al", "Al", "Al", "Al", "O", "O", "O", "O", "O", "O", "Al", "Al", "Al", "Al", "O", "O", "O", "O", "O", "O", "Al", "Al", "Al", "Al", "O", "O", "O", "O", "O", "O", "Al", "Al", "Al", "Al", "O", "O", "O", "O", "O", "O", "Al", "Al", "Al", "Al", "O", "O", "O", "O", "O", "O", "Al", "Al", "Al", "Al", "O", "O", "O", "O", "O", "O", "Al", "Al", "Al", "Al", "O", "O", "O", "O", "O", "O", "Al", "Al", "Al", "Al", "O", "O", "O", "O", "O", "O", "Al", "Al", "Al", "Al", "O", "O", "O", "O", "O", "O", "Al", "Al", "Al", "Al", "O", "O", "O", "O", "O", "O", "Al", "Al", "Al", "Al", "O", "O", "O", "O", "O", "O", "Al", "Al", "Al", "Al", "O", "O", "O", "O", "O", "O", "Al", "Al", "Al", "Al", "O", "O", "O", "O", "O", "O", "Al", "Al", "Al", "Al", "O", "O", "O", "O", "O", "O", "Al", "Al", "Al", "Al", "O", "O", "O", "O", "O", "O", "Al", "Al", "Al", "Al", "O", "O", "O", "O", "O", "O"], "cell": [[11.8813, -1.3719, -4.3244], [-7.1288, -9.6036, -4.3244], [-4.7525, 10.9755, -4.3244]], "positions": [[-4.75, -2.75, -0.24], [-4.76, -2.74, -4.09], [-4.74, -2.77, 2.41], [-4.75, -2.74, -6.73], [-5.67, -4.11, -3.24], [-3.84, -1.38, -1.07], [-3.11, -2.85, -3.24], [-6.39, -2.63, -1.08], [-5.48, -1.26, -3.23], [-4.02, -4.23, -1.08], [-4.75, -5.49, 4.08], [-4.75, -5.49, 0.23], [-4.76, -5.48, 6.73], [-4.76, -5.48, -2.41], [-5.67, -6.86, 1.08], [-3.83, -4.13, 3.24], [-3.1, -5.6, 1.07], [-6.39, -5.38, 3.24], [-5.48, -4.0, 1.08], [-4.02, -6.97, 3.23], [-7.14, 1.37, -0.25], [-7.13, 1.36, -4.07], [-7.12, 1.37, 2.39], [-7.25, 1.39, -6.7], [-8.06, 0.0, -3.23], [-6.21, 2.74, -1.09], [-5.48, 1.27, -3.24], [-8.78, 1.48, -1.09], [-7.85, 2.85, -3.25], [-6.39, -0.1, -1.08], [2.4, -6.86, -0.23], [2.38, -6.86, -4.08], [2.38, -6.86, 2.41], [2.37, -6.86, -6.73], [1.45, -8.22, -3.23], [3.3, -5.49, -1.08], [4.02, -6.97, -3.24], [0.75, -6.74, -1.07], [1.65, -5.37, -3.24], [3.13, -8.33, -1.08], [0.0, -2.75, -0.24], [0.01, -2.75, -4.08], [0.01, -2.75, 2.4], [0.01, -2.75, -6.72], [-0.92, -4.11, -3.24], [0.92, -1.37, -1.08], [1.65, -2.85, -3.24], [-1.65, -2.64, -1.08], [-0.72, -1.27, -3.24], [0.73, -4.23, -1.08], [0.0, -5.49, 4.08], [0.01, -5.49, 0.24], [-0.01, -5.47, 6.72], [0.0, -5.49, -2.41], [-0.91, -6.87, 1.07], [0.92, -4.12, 3.24], [1.65, -5.6, 1.08], [-1.64, -5.38, 3.23], [-0.73, -4.01, 1.07], [0.73, -6.97, 3.24], [-2.38, 1.37, -0.23], [-2.36, 1.37, -4.06], [-2.41, 1.36, 2.42], [-2.36, 1.36, -6.72], [-3.29, -0.01, -3.22], [-1.46, 2.74, -1.07], [-0.72, 1.26, -3.23], [-4.02, 1.48, -1.08], [-3.09, 2.86, -3.23], [-1.65, -0.11, -1.07], [-2.33, -1.4, 4.09], [-2.38, -1.37, 0.24], [-2.36, -1.37, 6.72], [-2.37, -1.38, -2.4], [-3.3, -2.75, 1.08], [-1.46, -0.01, 3.23], [-0.74, -1.49, 1.08], [-4.0, -1.3, 3.23], [-3.13, 0.1, 1.08], [-1.64, -2.87, 3.24], [-4.78, 2.8, 4.01], [-4.76, 2.74, 0.24], [-4.69, 2.75, 6.79], [-4.75, 2.74, -2.4], [-5.68, 1.37, 1.07], [-3.84, 4.14, 3.23], [-3.12, 2.63, 1.09], [-6.43, 2.92, 3.15], [-5.48, 4.24, 1.06], [-4.05, 1.26, 3.28], [4.75, -2.75, -0.25], [4.82, -2.74, -4.05], [4.75, -2.74, 2.41], [4.75, -2.74, -6.71], [3.85, -4.11, -3.24], [5.87, 0.28, 0.6], [5.67, -1.45, -1.16], [3.1, -2.64, -1.08], [4.02, -1.26, -3.25], [5.49, -4.23, -1.09], [2.36, 1.38, -0.24], [2.37, 1.37, -4.09], [2.33, 1.4, 2.4], [2.38, 1.37, -6.73], [1.46, 0.0, -3.24], [3.27, 2.76, -1.08], [4.01, 1.26, -3.26], [0.72, 1.48, -1.08], [1.64, 2.85, -3.25], [3.11, -0.1, -1.07], [2.37, -1.38, 4.09], [2.36, -1.37, 0.24], [2.38, -1.38, 6.73], [2.38, -1.37, -2.4], [1.45, -2.75, 1.08], [3.26, 0.02, 3.25], [3.99, -1.5, 1.1], [0.73, -1.26, 3.24], [1.62, 0.11, 1.08], [3.1, -2.86, 3.25], [0.0, 5.49, -0.24], [0.01, 5.49, -4.08], [-0.01, 5.49, 2.4], [0.0, 5.49, -6.72], [-0.91, 4.12, -3.24], [0.92, 6.86, -1.08], [1.65, 5.38, -3.24], [-1.65, 5.6, -1.08], [-0.73, 6.96, -3.25], [0.72, 4.01, -1.08], [-0.01, 2.75, 4.09], [-0.02, 2.75, 0.24], [0.01, 2.75, 6.73], [0.0, 2.74, -2.4], [-0.94, 1.37, 1.08], [0.91, 4.12, 3.25], [1.61, 2.65, 1.09], [-1.66, 2.85, 3.25], [-0.74, 4.23, 1.08], [0.71, 1.27, 3.24], [0.01, -0.01, 8.41], [0.0, 0.0, 4.56], [0.0, 0.0, 11.05], [-0.02, 0.0, 1.92], [-0.89, -1.39, 5.4], [0.92, 1.37, 7.57], [1.64, -0.11, 5.4], [-1.62, 0.1, 7.57], [-0.72, 1.48, 5.4], [0.74, -1.48, 7.57], [-2.36, 6.87, 4.08], [-2.37, 6.86, 0.24], [-2.38, 6.86, 6.73], [-2.38, 6.86, -2.4], [-3.29, 5.49, 1.08], [-1.45, 8.23, 3.25], [-0.73, 6.75, 1.08], [-4.02, 6.97, 3.24], [-3.1, 8.34, 1.08], [-1.65, 5.38, 3.25], [7.12, -1.37, 4.09], [7.2, -1.45, 0.19], [7.14, -1.37, 6.73], [7.06, -1.48, -2.49], [6.21, -2.77, 1.06], [8.12, 0.01, 3.34], [8.86, -1.53, 1.06], [5.43, -1.29, 3.3], [6.82, -0.25, 1.55], [7.86, -2.84, 3.23], [4.75, 5.5, -0.24], [4.76, 5.48, -4.09], [4.75, 5.48, 2.4], [4.76, 5.48, -6.73], [3.83, 4.12, -3.25], [5.68, 6.86, -1.08], [6.4, 5.38, -3.25], [3.1, 5.6, -1.08], [4.03, 6.95, -3.24], [5.48, 4.03, -1.08], [4.75, 2.74, 4.07], [4.73, 2.76, 0.23], [4.75, 2.74, 6.72], [4.74, 2.75, -2.43], [3.75, 1.43, 1.09], [5.67, 4.11, 3.23], [6.41, 2.63, 1.07], [3.1, 2.86, 3.24], [4.02, 4.23, 1.08], [5.48, 1.25, 3.21]]}}, "run_times": ["r²SCAN relaxation of the crystal's own cell in VASP (10 atoms): 78 s on 16 vCPUs (AMD EPYC).", "r²SCAN relaxation in VASP (190 atoms): 475 s on 32 vCPUs (AMD EPYC).", "a leg of a r²SCAN trajectory in VASP, 12 runs (190 atoms): 256 to 4,888 s each on 32 vCPUs (AMD EPYC, Intel Xeon).", "r²SCAN relaxation after a trajectory, in VASP (190 atoms): 1,156 s on 32 vCPUs (AMD EPYC).", "single points in VASP (r²SCAN, PBEsol, RPBE), 3 runs (190 atoms): 118 to 281 s each on 32 vCPUs (Intel Xeon).", "single point in VASP (r²SCAN), 4 runs (190 atoms): 175 to 554 s each on 32 vCPUs (AMD EPYC, Intel Xeon).", "single points in VASP (r²SCAN, HSE06), 3 runs (190 atoms): 746 to 985 s each on 32 vCPUs (AMD EPYC).", "r²SCAN single point in VASP, with Bader's charges by critic2 (190 atoms): 174 s on 32 vCPUs (AMD EPYC)."]}